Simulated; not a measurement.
{"formula": "Na3NpZr2S6", "space_group": "C2/m", "property": "electric field gradients and quadrupole couplings", "method": {"name": "r²SCAN", "program": "dft", "known_error": "In our tests on 74 crystals, none a known magnet or with a U, 83 quadrupole couplings lay typically 10% from the measured ones, but small ones can be far off, and in four salts with nearly degenerate d orbitals Fe's Mössbauer splittings were mostly 1.6 to 3 times too large."}, "notes": ["The gradients are for atoms at rest. Vzz is the tensor's principal value of largest size. A coupling is the size of eQVzz/h, for the isotope's tabulated quadrupole moment Q (Stone, IAEA, INDC(NDS)-0833, 2021). A site's number counts its element's sites in the structure's order.", "Spin–orbit coupling is left out, which can move the gradients at and beside Np. In our tests it moved some heavy elements' by next to nothing, and Bi's in Bi₂Se₃ by over half.", "The gradients are those of the magnetic state, whose order, uneven filling of the orbitals or slight distortion can give a site a gradient or an asymmetry that the structure's symmetry forbids. Where it makes a site's atoms differ, the largest is given. An NQR line leaves out the hyperfine field of that order, which would split it.", "The remaining notes are on the crystal's structure and ground state.", "A partly filled 5f shell has several states in r²SCAN, and a calculation can end in one that is up to 0.1 eV per atom above the lowest, with another gap and another ranking of the magnetic orders. In our tests, r²SCAN's volumes for metals with moments on uranium, plutonium or americium ran from 6% too small to 15% too large.", "The ground state's moments on neptunium are the spins alone, without the orbital moments that spin–orbit coupling brings. The real moments on neptunium, and their order, may be quite different, and in many such metals they vanish.", "DFT can miss strong correlation in the 5f bands of neptunium, so the real states at the Fermi level may be quite different.", "r²SCAN can give a metal moments that are too large, or that the real one lacks, and can choose the wrong order."], "caution": "Some of these results are doubtful; see the notes after them.", "structure": {"cell": {"a": 6.588, "b": 11.42, "c": 7.072, "beta": 108.21}, "sites": [["Na", "2a", 0, 0, 0], ["Na", "4g", 0, 0.3368, 0], ["Np", "2d", 0, 0.5, 0.5], ["Zr", "4h", 0, 0.1672, 0.5], ["S", "4i", 0.2253, 0, 0.7279], ["S", "8j", 0.2518, 0.3246, 0.728]], "relaxed_in": "r²SCAN", "starting_structure": "a calculated one from the Alexandria database"}, "values": {"sites": {"Na1": {"Vzz_1e21_V_per_m2": -0.58, "asymmetry": 0.04, "Vzz_axis": "at 12° to its shortest bond (to S)", "isotope": "23Na", "quadrupole_coupling_size_MHz": 1.46, "highest_NQR_line_MHz": 0.729}, "Na2": {"Vzz_1e21_V_per_m2": -0.35, "asymmetry": 0.78, "Vzz_axis": "at 42° to its shortest bond (to S)", "isotope": "23Na", "quadrupole_coupling_size_MHz": 0.868, "highest_NQR_line_MHz": 0.476}, "Np": {"Vzz_1e21_V_per_m2": null}, "Zr": {"Vzz_1e21_V_per_m2": -1.6, "asymmetry": 0.01, "isotope": "91Zr", "quadrupole_coupling_size_MHz": 6.81, "highest_NQR_line_MHz": 2.04}, "S1": {"Vzz_1e21_V_per_m2": -1.77, "asymmetry": 0.1, "isotope": "33S", "quadrupole_coupling_size_MHz": 2.97, "highest_NQR_line_MHz": 1.49}, "S2": {"Vzz_1e21_V_per_m2": -1.6, "asymmetry": 0.03, "isotope": "33S", "quadrupole_coupling_size_MHz": 2.68, "highest_NQR_line_MHz": 1.34}}}, "ground_state": {"method": "r²SCAN", "program": "dft", "energy_above_hull_meV_per_atom": 32, "magnetic_order": "antiferromagnetic"}, "notes_on_the_results": {"notes": ["In 10²¹ V/m², Vzz comes out as +9.24 (asymmetry 0.04) at Np. That isn't given as a value, since the f shell may be partly filled, and this calculation can't be relied on for which of its orbitals are filled.", "At Zr, S1 and S2, a coarser mesh of k-points may change the gradient by up to a quarter, or by 0.04 × 10²¹ V/m² where it is small."]}, "run_times": {"this_property": ["r²SCAN single point with electric field gradients, 2 runs (24 atoms, spin-polarised): 11 min (384 k-points) and 12 min (180 k-points) on 16 vCPUs (Intel Xeon)."]}}